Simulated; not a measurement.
{"formula": "CuMgVO4", "space_group": "Cmcm", "property": "Seebeck coefficient against doping and temperature", "of": {"carriers": "electrons"}, "method": {"name": "Boltzmann equation at a constant relaxation time, on r²SCAN's bands with spin–orbit coupling", "program": "The DFT code and BoltzTraP2 26.3.1"}, "notes": ["BoltzTraP2 interpolated the bands from 171 k-points that symmetry leaves distinct, and misses further points near the edges by about 3 meV.", "Each mass is that of one parabolic band with as many electrons and the same conductivity or Seebeck coefficient. Those are of the electrons alone, and count the undoped crystal's own among them.", "The values without an axis are for grains of all orientations side by side.", "While one sign of carrier conducts, the coefficient depends on how the relaxation time changes with energy, and not on its length. The second set of values has scattering in proportion to the density of states, which in doped crystals missed measurements by more, nearly always falling short, and sometimes had the wrong sign.", "Doping only moves the Fermi level in the static crystal's bands, which is crude at 10²¹ per cm³. Phonon drag and polarons are left out, and whether the crystal can be so doped or so heated isn't calculated.", "The remaining notes are on the crystal's structure and ground state.", "r²SCAN binds monovalent Cu in oxides too weakly against divalent Cu and the metal, by about 0.1 eV for each Cu atom in our test against measurement. So it makes Cu₂O unstable against CuO and Cu, though the real one is stable.", "r²SCAN puts Cu's and Ag's filled d levels too high, so such a compound's gap is typically 0.8 to 1.5 eV too narrow, and can close."], "caution": "Some of these results are doubtful; see the notes after them.", "values": {"net_doping_per_cm3": [1e+18, 1e+19, 1e+20, 1e+21], "seebeck_coefficient_microvolt_per_K": {"300 K": [-744, -546, -350, -166], "600 K": [-820, -622, -423, -228], "900 K": [-383, -644, -455, -257]}, "seebeck_coefficient_with_scattering_by_density_of_states_microvolt_per_K": {"300 K": [-692, -494, -298, -128], "600 K": [-801, -603, -406, -218], "900 K": [-486, -635, -443, -246]}, "seebeck_coefficient_by_axis_microvolt_per_K": {"a": {"300 K": [-703, -504, -307, -115], "600 K": [-771, -573, -375, -180], "900 K": [-239, -623, -438, -247]}, "b": {"300 K": [-715, -516, -318, -117], "600 K": [-768, -569, -371, -173], "900 K": [351, -596, -447, -259]}, "c": {"300 K": [-764, -566, -369, -186], "600 K": [-835, -636, -438, -240], "900 K": [-556, -652, -458, -258]}}, "conductivity_over_relaxation_time_1e18_per_ohm_m_s": {"300 K": [0.0047, 0.047, 0.47, 4.5], "600 K": [0.0041, 0.041, 0.41, 4.0], "900 K": [0.0058, 0.036, 0.35, 3.4]}, "conductivity_over_relaxation_time_by_axis_1e18_per_ohm_m_s": {"a": {"300 K": [0.0032, 0.032, 0.31, 2.5], "600 K": [0.0019, 0.019, 0.19, 1.6], "900 K": [0.0025, 0.014, 0.14, 1.2]}, "b": {"300 K": [0.0016, 0.016, 0.16, 1.4], "600 K": [0.00095, 0.0095, 0.094, 0.81], "900 K": [0.0024, 0.0072, 0.069, 0.63]}, "c": {"300 K": [0.0093, 0.093, 0.93, 9.6], "600 K": [0.0095, 0.095, 0.95, 9.5], "900 K": [0.012, 0.086, 0.85, 8.4]}}, "undoped_seebeck_coefficient_microvolt_per_K": {"600 K": 373, "900 K": 255}, "undoped_seebeck_coefficient_with_scattering_by_density_of_states_microvolt_per_K": {"600 K": 166, "900 K": 95}, "undoped_seebeck_coefficient_by_axis_microvolt_per_K": {"a": {"600 K": 468, "900 K": 408}, "b": {"600 K": 1043, "900 K": 752}, "c": {"600 K": 51, "900 K": -9}}, "undoped_conductivity_over_relaxation_time_1e18_per_ohm_m_s": {"600 K": 4.4e-05, "900 K": 0.0052}, "undoped_conductivity_over_relaxation_time_by_axis_1e18_per_ohm_m_s": {"a": {"600 K": 2.2e-05, "900 K": 0.0025}, "b": {"600 K": 3.4e-05, "900 K": 0.004}, "c": {"600 K": 7.7e-05, "900 K": 0.009}}, "undoped_carriers_of_each_sign_per_cm3": {"600 K": 3800000000000000.0, "900 K": 5.3e+17}, "fermi_level_above_the_conduction_band_bottom_eV": {"300 K": [-0.16, -0.1, -0.04, 0.04], "600 K": [-0.38, -0.26, -0.14, -0.01], "900 K": [-0.6, -0.43, -0.25, -0.07]}, "conductivity_mass_in_electron_masses": {"300 K": [6.0, 6.0, 6.0, 6.3], "600 K": [6.8, 6.9, 6.9, 7.1], "900 K": [8.0, 8.0, 8.0, 8.2]}, "seebeck_mass_in_electron_masses": {"300 K": [7.0, 7.0, 7.0, 7.1], "600 K": [6.3, 6.3, 6.2, 6.1], "900 K": [5.4, 5.4, 5.3, 5.2]}, "highest_power_factor_over_relaxation_time_1e10_W_per_m_K2_s": {"300 K": 12, "600 K": 21, "900 K": 23}, "doping_at_that_power_factor_per_cm3": {"300 K": 1e+21, "600 K": 1e+21, "900 K": 1e+21}, "seebeck_coefficient_at_that_power_factor_microvolt_per_K": {"300 K": -166, "600 K": -228, "900 K": -257}, "gap_of_these_bands_eV": 1.34}, "structure": {"cell": {"a": 5.7, "b": 8.624, "c": 6.246}, "sites": [["Cu", "4c", 0, 0.3362, 0.25], ["Mg", "4a", 0, 0, 0], ["V", "4c", 0, 0.6436, 0.25], ["O", "8f", 0, 0.2412, 0.5299], ["O", "8g", 0.2479, 0.0231, 0.25]], "relaxed_in": "r²SCAN", "starting_structure": "a calculated one from the Materials Project"}, "ground_state": {"method": "r²SCAN", "program": "dft", "energy_above_hull_meV_per_atom": 19, "magnetic_order": "none"}, "notes_on_the_results": {"notes": ["The undoped crystal's own electrons and holes change the coefficient by 10 μV/K or more up to 10¹⁸ per cm³ at 900 K, and the second set's often at heavier doping and lower temperature too. Those values hang on the gap, and on giving electrons and holes the same relaxation time. r²SCAN usually makes a gap too narrow. HSE06 gives these bands a gap of 2.62 eV.", "The electrons are so heavy that they may hop rather than move in bands, which the calculation assumes.", "The bands have a gap of 1.34 eV, against a gap of 1.35 eV without spin–orbit coupling.", "Within 0.3 eV of their bottom, the conduction bands have minima at Γ (one valley), at a point near k = (0, 1, 0.33) (2 valleys, 0.29 eV higher) and at Γ (one valley, 0.29 eV higher). Here k is in the reciprocal axes of the conventional cell. Valleys with a barrier of under 15 meV between them count as one.", "The undoped values hang on the gap, and the coefficient above all on the assumption that electrons and holes have the same relaxation time. At 600 K they hold only for a perfect crystal, since a real one's defects can outnumber so few carriers. At 600 K the coefficient can be tens of μV/K off, since the sums count no state over 18 kT from the Fermi level. At 300 K the gap is too wide for the sums to give them.", "The highest power factor is sought among the dopings of 10¹⁷ to 10²¹ per cm³ that give the coefficient the carriers' own sign, and leave the Fermi level within 0.5 eV of the gap. At 300, 600 and 900 K it is still rising at one of those limits."], "on_the_method": {"known_error": "In our only tests with gaps over 1 eV in r²SCAN, on three oxides and TiCoSb, whose gaps reach 2.2 eV, it fell short of all 14 measured coefficients, typically by a third."}}, "run_times": {"this_property": ["r²SCAN+SOC single point with band energies, 2 runs (14 atoms, 60 k-points): 24 s (bands at 147 k-points) and 26 s (bands at 64 k-points) on 16 vCPUs (AMD EPYC).", "BoltzTraP2, band interpolation and Boltzmann transport (14 atoms, 14 bands, 171 irreducible k-points): 6 s on 4 vCPUs (AMD EPYC).", "BoltzTraP2, band interpolation and search for valleys (14 atoms, 14 bands, 171 irreducible k-points): 3 s on 4 vCPUs (AMD EPYC).", "Together these used 14 vCPU-minutes."]}}